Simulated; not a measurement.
{"formula": "CaCeCuSe3", "space_group": "Cmcm", "property": "effective masses", "method": {"name": "r²SCAN+rVV10 without spin–orbit coupling or phonons, as the bare bands' conductivity masses, averaged over each edge's carriers at 300 K", "program": "The DFT code and BoltzTraP2 26.3.1", "known_error": "We have no test on magnets or on bands as narrow as its holes', whose masses depend strongly on the functional, and whose real carriers often hop as small polarons."}, "notes": ["A carrier's mass is the harmonic mean over directions.", "The distance to the next band is the least at one k-point, among the states within 0.1 eV of the edge.", "The masses are averaged over magnetic domains.", "The moments are held in their order, which a real crystal may have lost at 300 K. Another order, even of nearly the same energy, can halve or double a heavy mass.", "Values are capped at 50 mₑ. A heavier mass is only rough, and the interpolation's noise can make it far too light.", "The remaining notes are on the crystal's structure and ground state.", "r²SCAN leaves the 4f electron of trivalent Ce at the Fermi level, which can make an insulator a metal. A partly filled 4f shell has several states in r²SCAN, and a calculation can end in one that is up to 0.1 eV per atom above the lowest.", "Beside the open 4f shell of trivalent Ce, Eu or Yb, the gap in r²SCAN+rVV10 usually opens at the 4f levels, and was 4 to 8 times too narrow in our tests on five oxides.", "r²SCAN+rVV10 can choose the wrong magnetic order, or give one to a crystal that really has none."], "caution": "Some of these results are doubtful; see the notes after them.", "values": {"electron_mass_mₑ": 1.0, "electron_masses_by_direction_mₑ": {"along a": 0.57, "along c": 1.6, "along b": 1.6}, "electron_density_of_states_mass_mₑ": 1.3, "effective_density_of_conduction_states_at_300_K_per_cm3": 3.7e+19, "distance_to_the_next_conduction_band_of_its_spin_eV": 0.12, "hole_mass_mₑ": "over 50", "hole_masses_by_direction_mₑ": {"along a": "over 50", "along b": "over 50", "along c": "over 50"}, "hole_density_of_states_mass_mₑ": 32, "effective_density_of_valence_states_at_300_K_per_cm3": 4.5e+21, "distance_to_the_next_valence_band_of_its_spin_eV": 0.0}, "structure": {"cell": {"a": 4.062, "b": 13.045, "c": 11.053}, "sites": [["Ca", "4c", 0, 0.2451, 0.25], ["Ce", "4a", 0, 0, 0], ["Cu", "4c", 0, 0.5263, 0.25], ["Se", "4c", 0, 0.9145, 0.25], ["Se", "8f", 0, 0.3527, 0.5824]], "relaxed_in": "r²SCAN+rVV10", "starting_structure": "a calculated one from the Open Quantum Materials Database"}, "ground_state": {"method": "r²SCAN+rVV10", "program": "dft", "energy_above_hull_meV_per_atom": 38, "magnetic_order": "antiferromagnetic", "kind_of_order_is_decided_in_this_method": false}, "notes_on_the_results": {"notes": ["Holes: 300 mₑ along a, 560 along b and 730 along c, with a harmonic mean of 460. Their density-of-states mass, with all bands and valleys, is 31.6 mₑ. At the edge's own wavevector, the next band of its spin lies 0.02 eV lower. Among the states within 0.1 eV of the edge, that vertical distance falls to zero.", "The gap of these bands, 0.59 eV, is well under HSE06's, 1.94, so their edges may be other states than the real ones, or have other shapes.", "The conduction band may be cerium's 4f, which r²SCAN misplaces.", "The magnetic cell is twice as large as the crystal's primitive cell. That folds the bands, so the next band can be the same one, brought from another wavevector.", "The remaining notes are on the crystal's structure and ground state.", "The magnetic order is undecided, since the states that were compared may fill their orbitals differently."]}, "run_times": {"this_property": ["r²SCAN+rVV10 single point with band energies, 6 runs (24 atoms, 96 k-points, spin-polarised): from 14 min (bands at 36 k-points) to 60 min (bands at 219 k-points) on 16 vCPUs, summing to 4.0 h.", "BoltzTraP2, band interpolation and Boltzmann transport (24 atoms, 12 bands, 423 irreducible k-points): 12 s on 4 vCPUs (AMD EPYC).", "Together these used 64 vCPU-hours."]}}